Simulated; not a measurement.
{"formula": "Pb2OClF", "space_group": "Cmme", "property": "lattice thermal conductivity", "of": {"temperature_K": 600}, "method": {"name": "the phonons' Boltzmann equation with three-phonon, four-phonon and isotope scattering, and wave-like tunnelling between branches, on forces from r²SCAN", "program": "The DFT code, phono3py 4.13 and FourPhonon 1.3, with our own scripts for the force constants", "known_error": "In our tests near 300 K, some in PBEsol, crystals that were too anharmonic for this method or had imaginary modes came out at 0.3 to 4 times the measured value."}, "notes": ["Wavevectors q are in the reciprocal axes of the conventional cell. After ≡ comes the shortest equivalent one.", "The vibrations are calculated without spin–orbit coupling, which can shift them with such heavy atoms.", "The remaining notes are on the crystal's structure and ground state.", "The gap in r²SCAN is typically 20 to 30% too narrow, by our tests.", "With spin–orbit coupling a gap in r²SCAN is usually too narrow, so it needn't be nearer the real one than the gap without."], "caution": "Some of these results are doubtful; see the notes after them.", "values": {"conductivity_W_per_m_K": null}, "structure": {"cell": {"a": 5.757, "b": 12.635, "c": 5.784}, "sites": [["Pb", "8m", 0, 0.1025, 0.2204], ["O", "4a", 0.25, 0, 0], ["Cl", "4g", 0, 0.25, 0.7845], ["F", "4b", 0.25, 0, 0.5]], "relaxed_in": "r²SCAN", "starting_structure": "a measured one from the Crystallography Open Database"}, "ground_state": {"method": "r²SCAN", "program": "dft", "energy_above_hull_meV_per_atom": 0, "magnetic_order": "none"}, "notes_on_the_results": {"notes": ["The conductivity isn't settled, since at 600 K the calculated widths of its phonons are on average 15.9% of their frequencies, counting none as over 100%, and we trust this perturbation theory only up to 8%. Without four-phonon scattering, whose calculated rates are unsure once they are so high, the mean width would be 10.2%. The fitted force constants give no imaginary phonon.", "The solution itself came to 0.83 W/(m K), as a mean over directions. That and the figures below may be far off, and count as no values. In our tests, crystals that were too anharmonic mostly came out at 0.4 to 0.9 times their measured conductivities, but CuI at 4 times. The force constants were fitted to the forces in 128 randomly displaced supercells, with Born charges found by perturbation theory with r²SCAN.", "By direction, the solution came to 1.18 W/(m K) along a, 0.51 along b and 0.80 along c.", "The heat capacity is 1.93 MJ/(m³ K). In displacements as large as classical thermal motion's, the cubic forces are 29% of the harmonic ones. The strongest bonds set that figure, which says little of a loosely held atom. Over all the modes, most of which carry little heat, the phonons' widths are on average 15.9% of their frequencies, and would be 10.2% without four-phonon scattering. Four-phonon collisions make 22% of the scattering of those that carry the heat.", "Half of the heat is carried by phonons below 37 cm⁻¹, and nine tenths below 321, in a spectrum that reaches 472. Half is carried by free paths of over 3.6 nm, in modes that hold 2.3% of the heat capacity. Half is carried by phonons that are faster than 1.5 km/s, and half by those that live longer than 2.8 ps. These medians follow whichever modes still carry the heat, so more scattering can raise them. Those figures are of the mean over directions. In the worst one, half of the heat is carried by modes that hold 0.39% of the heat capacity, and the carriers' velocities have a median component that way of 1.1 km/s, and their lifetimes a median of 4.8 ps. In the best, those are 2.1%, 1.4 km/s and 2.1 ps.", "By frequency, in steps of 50 cm⁻¹ from zero, the shares of the heat are 64, 14, 2, 3, 4, 1, 5 and 3%, with 3% above 400. By branch, counted from the lowest at each wavevector, the first 6 carry 18, 25, 22, 3, 3 and 2%, and the other 24 together 28%.", "These are the 8 modes with the largest shares of the heat on this mesh of 810 wavevectors, each with its number of equivalent wavevectors, its frequency, speed and lifetime, and their joint share: branch 3 at q = (1/9, 0, 0), ×2, 23 cm⁻¹, 3.4 km/s, 11 ps, 2.1%; branch 1 at q = (0, 0, 1/9), ×2, 7 cm⁻¹, 1.1 km/s, 86 ps, 1.8%; branch 3 at q = (0, 1/5, 0), ×2, 14 cm⁻¹, 2.6 km/s, 20 ps, 1.8%; branch 3 at q = (0, 0, 1/9), ×2, 20 cm⁻¹, 3.0 km/s, 12 ps, 1.8%; branch 3 at q = (1/9, 0, 1/9), ×4, 26 cm⁻¹, 2.8 km/s, 8.0 ps, 1.8%; branch 2 at q = (0, 1/5, 1/9), ×4, 14 cm⁻¹, 1.7 km/s, 22 ps, 1.7%; branch 3 at q = (1/9, 1/5, 1/9), ×8, 28 cm⁻¹, 2.5 km/s, 4.4 ps, 1.3%; branch 3 at q = (1/9, 1/5, 0), ×4, 24 cm⁻¹, 3.0 km/s, 5.7 ps, 1.3%. The modes nearest Γ also stand for the longer waves that the mesh misses, so their shares, and those of the lowest frequencies, depend on the mesh. The four-phonon rates are sampled at random, so the lifetime and share of a mode that is scattered mostly that way can be far off.", "It would be 22% higher without four-phonon scattering, the same with one isotope of each element, and the same by relaxation times, which treat every collision as resisting the flow. Tunnelling between modes gives 30% of it, or 0.25 W/(m K), which is left out of the shares of the heat above. Our own correction for the longest sound waves, which phono3py's mesh samples poorly, gives 7% of the conductivity. In grains of 100 nm, whose walls scatter every phonon, it is 0.77 W/(m K), or 93% as much. That includes 0.25 W/(m K) of tunnelling, which was calculated again with the walls' scattering added to the modes' widths. Of the heat in those grains, tunnelling aside, half is carried below 40 cm⁻¹ and nine tenths below 334, and the lowest three branches carry 61%. With tunnelling, the conductivity within such a grain is 1.11 W/(m K) along a, 0.46 along b and 0.74 along c. Tunnelling isn't calculated again for the mean values without four-phonon scattering and with one isotope of each element, but is held at 0.25 W/(m K).", "By the fitted force constants, the lowest optical mode at Γ is 56 cm⁻¹, with 100% of its kinetic energy on Pb; and the lowest mode of the waves that double the cell, at the zone-boundary point q = (1, 0, 0) ≡ (0, 1, 0), is 19 cm⁻¹, moving the atoms mostly along a, with 95% of its kinetic energy on Pb. Under 40 cm⁻¹ the fit can be off by tens of cm⁻¹, and can hide a weak instability. A mode can be low because its atoms are heavy, so these shares needn't show which atom is held most loosely.", "At 600 K its phonons are strongly damped. Heat then also shifts their frequencies, which is left out, and can change the value by a third or more.", "A separate calculation of its harmonic spectrum, by frozen waves, found no imaginary mode at its own wavevectors."]}, "run_times": {"this_property": ["Drawing of randomly displaced supercells: 1 s on 4 vCPUs (Intel Xeon).", "r²SCAN single point, 90 runs: from 9 s (30 atoms, 4 k-points) to 28 s (40 atoms, 2×2×2 k-mesh) on 4 vCPUs (AMD EPYC), summing to 25 min.", "r²SCAN single point, 42 runs: from 7 s (50 atoms, 6 k-points) to 16 s (50 atoms, 9 k-points) on 16 vCPUs (AMD EPYC), summing to 7.4 min.", "r²SCAN DFPT permittivity and Born charges with their ground state (10 atoms, 48 k-points, further k-points of its own for the field's response): 12 s on 16 vCPUs (AMD EPYC).", "phono3py and FourPhonon, phonon Boltzmann transport with three-phonon scattering and randomly sampled four-phonon processes, after a fit of force constants to given forces (10 atoms, 810 three-phonon q-points): 2.5 min on 16 vCPUs (Intel Xeon).", "Together these used 4.4 vCPU-hours."]}}